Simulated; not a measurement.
{"formula": "KNaMn2F6", "space_group": "Cm", "property": "effective masses", "method": {"name": "r²SCAN+U without spin–orbit coupling or phonons, as the bare bands' conductivity masses, averaged over each edge's carriers at 300 K", "program": "The DFT code and BoltzTraP2 26.3.1"}, "notes": ["A carrier's mass is the harmonic mean over directions.", "The distance to the next band is the least at one k-point, among the states within 0.1 eV of the edge.", "The moments are held in their order, which a real crystal may have lost at 300 K. Another order, even of nearly the same energy, can halve or double a heavy mass.", "These masses can depend strongly on the U, and with the same U two codes differed by a quarter in one of our tests. Real carriers in such a crystal may hop as small polarons, which are left out.", "Coordinates of k are in the reciprocal axes of the conventional cell.", "The remaining notes are on the crystal's structure and ground state.", "In our tests on five chlorides and bromides, the gap in r²SCAN with a U was up to 1.5 eV too narrow. We have tested no fluoride, whose gap may be several eV too narrow.", "r²SCAN+U can choose the wrong magnetic order, or give one to a crystal that really has none."], "caution": "Some of these results are doubtful; see the notes after them.", "structure": {"cell": {"a": 8.177, "b": 8.106, "c": 5.79, "beta": 134.08}, "sites": [["K", "2a", 0, 0, 0], ["Na", "2a", 0.4749, 0, 0.0109], ["Mn", "4b", 0.004, 0.2516, 0.5115], ["F", "2a", 0.0555, 0, 0.4913], ["F", "2a", 0.4984, 0, 0.6269], ["F", "4b", 0.2338, 0.3127, 0.4666], ["F", "4b", 0.2679, 0.2074, 0.0113]], "relaxed_in": "r²SCAN+U (U = 1.7 eV on Mn)", "starting_structure": "a calculated one from the Alexandria database"}, "values": {"electron_mass_mₑ": 0.54, "electron_masses_by_direction_mₑ": {"at 18° from c": 0.55, "across that direction": 0.54}, "electron_density_of_states_mass_mₑ": 0.54, "effective_density_of_conduction_states_at_300_K_per_cm3": 1e+19, "conduction_bottom_at": "Γ", "distance_to_the_next_conduction_band_of_its_spin_eV": 1.76, "hole_mass_mₑ": 15, "hole_masses_by_direction_mₑ": {"at 12° from the normal to the bc plane": 8.7, "at 12° from c": 20, "along b": 29}, "hole_density_of_states_mass_mₑ": 21, "effective_density_of_valence_states_at_300_K_per_cm3": 2.3e+21, "valence_top_at": "zone-boundary point k = (0.5, 0.5, −0.5)", "distance_to_the_next_valence_band_of_its_spin_eV": 0.01}, "ground_state": {"method": "r²SCAN+U", "program": "dft", "energy_above_hull_meV_per_atom": 19, "magnetic_order": "antiferromagnetic"}, "notes_on_the_results": {"on_the_method": {"known_error": "We have no test on magnets or on bands as narrow as its holes', whose masses depend strongly on the functional and the U, and whose real carriers often hop as small polarons."}}, "run_times": {"this_property": ["r²SCAN+U single point with band energies, 6 runs (10 atoms, 300 k-points, spin-polarised): from 24 s (bands at 1 k-point) to 88 s (bands at 320 k-points) on 16 vCPUs (Intel Xeon), summing to 4.7 min.", "BoltzTraP2, band interpolation and Boltzmann transport (10 atoms, 6 bands, 707 irreducible k-points): 13 s on 4 vCPUs (Intel Xeon).", "Together these used 76 vCPU-minutes."]}}